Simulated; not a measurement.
{"property": "migration barrier of a dopant or an impurity", "host": "AlN", "host_structure": "wurtzite", "guest": "Mo", "defect": "interstitial Mo", "charge": 2, "unpaired_electrons": 2, "choice_of_charge": "A rough first look in r²SCAN tried the charges +6, +5, +4, +3 and +2. This one was taken as the lowest of those over part of the gap. It needn't be the stable one at a given Fermi level.", "definition": "The highest point of the lowest path that was found on which the guest can travel without end in at least one direction, counted from the defect's lowest form (a form is a relaxed local minimum), at a fixed charge and spin. As for diffusion in equilibrium, the path needn't pass through that form, though a guest that starts there has to get out of it first. The guest may take a host atom's site while that atom stays beside it (within 3.3 Å for the lowest form, unless the path has a lower one, and about 4.7 Å on the way, or 0.3 Å more in the larger cell). It leaves out the energy to form the defect, and any trapping at others.", "method": "Plane-wave PAW DFT in our DFT code, on the host's r²SCAN lattice, with the supercell fixed and all atoms free. Forms were relaxed from many starts and joined by climbing-image elastic bands, in r²SCAN at 420 eV, in 96 sites with one mean-value k-point. The search then went on from its low forms and hops in 300 sites with the Γ point. In all it took 188 relaxations and 201 bands in r²SCAN. r²SCAN's barrier is from single points on the deciding structures, at 520 eV with one mean-value k-point. HSE06's adds to each of those the change from r²SCAN to HSE06 in the 96-site cell, where both relaxed the forms and the bands. HSE06 had no search of its own. The number of unpaired electrons was held, and a path on which it changes could be lower. A charged cell has a uniform background, and no correction, which would nearly cancel in a barrier. There is no zero-point, thermal, spin–orbit or added dispersion term.", "known_errors": "Against measured barriers of interstitials, r²SCAN missed 13 in covalent semiconductors, mostly silicon, by 0.11 eV on average (at worst 0.75 too low); 5 of H, Li and He in TiO₂, SnO₂ and In₂O₃ by 0.42 eV on average (at worst 1.15 too low); and 10 loosely measured ones, most in nitrides, by 0.43 eV on average (at worst 1.15 too low). HSE06 did about as well. None was of a halogen or in HfO₂, ZrO₂ or Al₂O₃, and a measured barrier can include trapping or be along a harder direction. The search can miss a lower form or path. A second one, with other random starts and twice the effort, moved 3 of 97 barriers by over 0.1 eV. VASP, on the same structures, came within 0.02 eV of 18 r²SCAN barriers of closed-shell defects in hosts with a gap, on average, and 0.11 at worst.", "migration_barrier_eV": {"r2SCAN": 2.25, "HSE06": 2.3}, "r2SCAN_barrier_is_for_travel": "within the (0 0 1) plane", "directions": {"about": "These are r²SCAN's as relaxed, and those by extent count from form A. Directions and planes are in the conventional cell, and stand for their equivalents, which together may span more dimensions than one path does. All but the lowest had a lighter search, and so are upper bounds.", "r2SCAN_barriers_by_extent_of_travel_eV": {"within the (0 0 1) plane": 2.24, "in all three dimensions": 2.8}}, "path": {"about": "Structures and energies here are r²SCAN's as relaxed, before the final single points, and energies count from form A. A letter stands for all of a form's copies by symmetry, and a hop may be taken either way. Up to five of the lowest forms are listed, with those on the path. Other atoms than those named may lie well off their sites.", "forms": {"A": {"r2SCAN_energy_eV": 0.0, "is": "Mo between the sites. Nearest to the guest are 6 N at 2.05 to 2.38 Å and 3 Al at 2.36 Å."}, "B": {"r2SCAN_energy_eV": 0.33, "is": "Mo between the sites. Nearest to the guest are 6 N at 2.13 to 2.28 Å, 3 Al at 2.28 to 2.32 Å and at least 3 Al at 2.57 to 2.61 Å."}, "C": {"r2SCAN_energy_eV": 1.34, "is": "Mo 0.5 Å from a site of Al, with a displaced Al atom 2.4 Å from it. Nearest to the guest are 3 N at 2.05 to 2.07 Å, 1 Al at 2.37 Å and 2 N at 2.46 to 2.47 Å."}, "D": {"r2SCAN_energy_eV": 1.67, "is": "Mo 0.7 Å from a site of Al, with a displaced Al atom 2.4 Å from it. Nearest to the guest are 1 N at 1.92 Å and 2 N at 2.16 to 2.18 Å."}, "E": {"r2SCAN_energy_eV": 1.81, "is": "Mo between the sites. Nearest to the guest are 1 N at 1.78 Å."}, "F": {"r2SCAN_energy_eV": 2.15, "is": "Mo 0.5 Å from a site of Al, with a displaced Al atom 2.5 Å from it. Nearest to the guest are 2 N at 1.93 to 2.07 Å and 2 N at 2.33 Å."}}, "hops": [{"hop": 1, "between": ["A", "F"], "largest_moves": "Al by 1.6 Å and Mo by 1.5 Å", "r2SCAN_energies_along_it_eV": [0.0, 0.55, 1.6, 1.97, 2.04, 2.24, 2.15], "is_the_highest": true, "its_moments_or_occupations_change_on_the_way": true}, {"hop": 2, "between": ["A", "A"], "largest_moves": "Al by 0.8 Å, Al by 0.8 Å and Mo by 0.4 Å", "r2SCAN_energies_along_it_eV": [0.0, 0.23, 0.29, 0.23, 0.0]}], "a_sequence_of_hops_that_repeats": [1, 1, 2], "at_the_highest_saddle": "Nearest to the guest are 2 N at 1.96 to 2.02 Å and 2 N at 2.26 to 2.44 Å."}, "other_spins_with_energies_over_this_lowest_form": [{"unpaired_electrons": 0, "is_a_closed_shell": true, "lowest_form_eV": {"r2SCAN": 0.18, "HSE06": 0.17}, "top_of_its_path_eV": {"r2SCAN": 2.59, "HSE06": 2.68}}], "r2SCAN_as_relaxed_by_sites_in_the_supercell_eV": {"96": 2.13, "300": 2.24, "96, for the larger cell's form and saddle": 2.17}, "structures": {"about": "The cells are the host's r²SCAN ones. The atoms are those within 4.5 Å of the guest, in Å from it, as r²SCAN relaxed them. The saddle needn't lie beside the lowest form.", "space_group": "P6_3mc (186)", "conventional_cell_ang": [[3.107, 0.0, 0.0], [-1.553, 2.69, 0.0], [0.0, 0.0, 4.978]], "supercell_ang": [[0.0, 0.0, 14.935], [15.533, 0.0, 0.0], [-7.767, 13.452, 0.0]], "lowest_form": ["Mo 0.00 0.00 0.00", "N 1.31 -0.76 1.39", "N -1.75 -0.82 1.09", "N -0.16 1.93 1.09", "N 1.35 1.10 -1.45", "N -0.28 -1.72 -1.45", "Al 1.45 -0.84 -1.65", "Al -1.97 -0.92 -0.91", "Al -0.19 2.16 -0.91", "N -1.70 0.98 -1.35", "Al -0.22 -1.79 1.86", "Al 1.44 1.08 1.86", "Al -1.78 1.03 1.74", "Al -0.21 -3.50 -0.77", "Al 2.93 1.93 -0.77", "N -0.21 -3.49 1.12", "N 2.92 1.93 1.12", "N 3.00 -1.73 -1.49", "Al 2.90 -1.68 1.73", "Al 1.36 1.14 -3.37", "Al -0.31 -1.74 -3.37", "Al -1.76 1.02 -3.30", "Al -3.31 1.91 -0.78", "N -3.30 1.90 1.11", "N 1.36 -0.78 -3.69", "N 1.36 1.05 3.71", "N -0.23 -1.70 3.71", "Al -0.19 3.73 1.71", "Al -3.33 -1.70 1.71", "N -3.45 -1.75 -1.44", "N -0.21 3.86 -1.44", "N -1.74 1.01 3.62", "N -0.23 1.95 -3.87", "N -1.80 -0.78 -3.87", "Al 1.35 -0.78 4.22"], "highest_saddle": ["Mo 0.00 0.00 0.00", "N 0.14 0.13 1.95", "N -1.55 -0.80 -1.01", "N 1.83 -0.75 -1.10", "N 0.18 2.13 -1.16", "Al 1.51 0.98 -1.69", "Al -1.47 -0.80 2.26", "Al -1.42 -2.55 -0.33", "Al 1.73 -0.80 2.25", "Al 0.12 1.99 2.24", "Al 1.66 -2.52 -0.34", "Al -3.02 0.17 -0.36", "Al -1.41 2.84 -0.38", "Al -1.42 -0.73 -2.86", "N -1.42 -2.55 1.57", "N -2.95 0.15 1.55", "N 0.24 0.23 -3.35", "Al 3.36 0.07 -0.26", "N 1.71 -2.55 1.56", "Al 1.66 3.01 -0.27", "N -1.40 2.84 1.53", "N 0.14 -3.44 -0.96", "N 3.24 0.13 1.58", "N 1.68 2.86 1.57", "Al 1.77 -0.93 -3.09", "N -2.97 1.96 -0.96", "N 3.10 1.88 -1.03", "Al 0.01 2.14 -3.10", "Al 0.14 -3.44 2.16", "Al -2.96 1.95 2.14", "Al 3.23 1.94 2.17", "N -1.44 -0.76 4.13", "N -1.39 -2.52 -3.45", "Al 0.12 -3.47 -2.85"]}, "warnings_in_any_run_including_those_set_aside": {"cutoff_below_recommended": "The cutoff of 420 eV is below the recommended 500 eV.", "changed_orbitals": "An atom's p, d or f electrons moved to other orbitals or atoms between two SCF runs.", "changed_spin": "The magnetic moment of an atom or the cell changed by 0.1 Bohr magnetons between two SCF runs.", "barrier_in_doubt": "The path is highest at an end point, so it has no barrier, to the accuracy of force_tolerance.", "neb_electronic_states": "The barrier may be based on energies from two different electronic states.", "neb_end_point": "The first end point is at least 2.210 eV higher than another geometry on the same side of the energy maximum, so the barrier from this end point is underestimated.", "band_order_not_read": "Two electronic states cross at the path's highest point.", "lost_moment": "An atom or the cell lost its initial magnetic moment."}, "run_times": ["a first look at one charge, with several r²SCAN relaxations side by side, in our DFT code (97 atoms): 320 s on 16 vCPUs (AMD EPYC).", "a stretch of the search, which is many r²SCAN relaxations and elastic bands, in our DFT code, 9 runs (97 to 301 atoms): 496 to 7,406 s each on 16 vCPUs (AMD EPYC).", "r²SCAN single point, in our DFT code, 7 runs (97 atoms): 8 to 18 s each on 16 vCPUs (AMD EPYC).", "r²SCAN single point, at the higher cutoff and on the finer mesh, in our DFT code, 9 runs (301 atoms): 51 to 185 s each on 16 vCPUs (AMD EPYC).", "relaxations in r²SCAN and then in HSE06, in our DFT code, 2 runs (97 atoms): 69 to 172 s each on 16 vCPUs (AMD EPYC).", "elastic bands in r²SCAN and then in HSE06, with their ends' relaxations, in our DFT code, 7 runs (97 atoms): 362 to 1,486 s each on 16 vCPUs (AMD EPYC).", "HSE06 single point, in our DFT code, 2 runs (97 atoms): 46 to 98 s each on 16 vCPUs (AMD EPYC).", "r²SCAN single points that test a closed shell against spin-polarised states, in our DFT code (301 atoms): 276 s on 16 vCPUs (AMD EPYC).", "r²SCAN and HSE06 single points that test a closed shell against spin-polarised states, in our DFT code, 2 runs (97 atoms): 297 to 345 s each on 16 vCPUs (AMD EPYC)."]}